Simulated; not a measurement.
{"formula": "V6Ru5Rh", "space_group": "C2/m", "property": "electric field gradients and quadrupole couplings", "method": {"name": "r²SCAN", "program": "dft", "known_error": "In our tests on 74 crystals, none a known magnet or with a U, 83 quadrupole couplings lay typically 10% from the measured ones, but small ones can be far off, and in four salts with nearly degenerate d orbitals Fe's Mössbauer splittings were mostly 1.6 to 3 times too large."}, "notes": ["The gradients are for atoms at rest. Vzz is the tensor's principal value of largest size. A coupling is the size of eQVzz/h, for the isotope's tabulated quadrupole moment Q (Stone, IAEA, INDC(NDS)-0833, 2021). A site's number counts its element's sites in the structure's order.", "The gradients are those of the magnetic state, whose order, uneven filling of the orbitals or slight distortion can give a site a gradient or an asymmetry that the structure's symmetry forbids. Where it makes a site's atoms differ, the largest is given. An NQR line leaves out the hyperfine field of that order, which would split it.", "The remaining notes are on the crystal's structure and ground state.", "r²SCAN can give a metal moments that are too large, or that the real one lacks, and can choose the wrong order."], "caution": "Some of these results are doubtful; see the notes after them.", "structure": {"cell": {"a": 13.298, "b": 5.769, "c": 4.339, "beta": 103.83}, "sites": [["V", "4g", 0, 0.2466, 0], ["V", "8j", 0.1773, 0.2495, 0.632], ["Ru", "2c", 0, 0, 0.5], ["Ru", "4i", 0.157, 0, 0.1118], ["Ru", "4i", 0.3445, 0, 0.888], ["Rh", "2d", 0, 0.5, 0.5]], "relaxed_in": "r²SCAN", "starting_structure": "a calculated one from the Alexandria database"}, "values": {"sites": {"V1": {"Vzz_1e21_V_per_m2": 2.05, "asymmetry": 0.61, "Vzz_axis": "at 81° to its shortest bond (to Ru)", "isotope": "51V", "quadrupole_coupling_size_MHz": 2.58, "highest_NQR_line_MHz": 0.532}, "V2": {"Vzz_1e21_V_per_m2": -0.9, "asymmetry": 0.64, "Vzz_axis": "at 35° to its shortest bond (to V)", "isotope": "51V", "quadrupole_coupling_size_MHz": 1.14, "highest_NQR_line_MHz": 0.233}, "Ru1": {"Vzz_1e21_V_per_m2": -1.98, "asymmetry": 0.87, "isotope": "101Ru", "quadrupole_coupling_size_MHz": 22.0, "highest_NQR_line_MHz": 5.95}, "Ru2": {"Vzz_1e21_V_per_m2": -2.87, "asymmetry": 0.49, "isotope": "101Ru", "quadrupole_coupling_size_MHz": 31.9, "highest_NQR_line_MHz": 9.17}, "Ru3": {"Vzz_1e21_V_per_m2": 2.47, "asymmetry": 0.69, "isotope": "101Ru", "quadrupole_coupling_size_MHz": 27.5, "highest_NQR_line_MHz": 7.65}, "Rh": {"Vzz_1e21_V_per_m2": 3.48, "asymmetry": 0.33}}}, "ground_state": {"method": "r²SCAN", "program": "dft", "energy_above_hull_meV_per_atom": 27, "magnetic_order": "antiferromagnetic"}, "notes_on_the_results": {"notes": ["By Löwdin's projections, V1's d orbitals hold 3.82 electrons, and dxy + dx²−y² − (dxz + dyz)/2 − dz² is +0.08, with z along the axis of Vzz; V2's d orbitals hold 3.83 electrons, and dxy + dx²−y² − (dxz + dyz)/2 − dz² is −0.06, with z along the axis of Vzz. These counts move charge from anions to cations, so they compare only between sites with like neighbours, and to about 0.03 electron. A positive imbalance makes Vzz more positive, but uneven p orbitals, which aren't counted, often outweigh it.", "At Ru1, Ru2, Ru3 and Rh, a coarser mesh of k-points may change the gradient by up to a quarter, or by 0.04 × 10²¹ V/m² where it is small.", "Where the asymmetry is near 1, Vzz's sign and axis say little."]}, "run_times": {"this_property": ["r²SCAN single point with electric field gradients, 2 runs (24 atoms, spin-polarised): 1.8 min (288 k-points) and 3.1 min (576 k-points) on 16 vCPUs (AMD EPYC).", "r²SCAN single point (24 atoms, 288 k-points, spin-polarised): 2.5 min on 16 vCPUs (AMD EPYC).", "Together these used 2.0 vCPU-hours."]}}